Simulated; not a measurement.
{"formula": "Tm3B5O12", "space_group": "Pmna", "property": "point defect", "of": {"defect": "Mg on Tm's site", "site": ["Tm", "8i", 0.1354, -0.0019, 0.3065]}, "method": {"name": "HSE06 supercell at one k-point, with the atoms held where r²SCAN left them after a search in PBEsol, and corrected for its size", "program": "VASP 6.6.1, with our DFT code for the band gap and the permittivities, and pydefect 0.10.1 for the correction", "known_error": "Only two deep acceptors' levels were checked, which were 0.06 and 0.13 eV deeper than measured; it binds localised holes less deeply than our study in r²SCAN, by up to 2 eV in the widest gaps."}, "notes": ["Only the nearest neighbours are listed, so longer bonds may be left out.", "The remaining notes are on the crystal's structure and ground state.", "The measured crystal that matches it was made under high pressure, and may be only metastable at normal pressure.", "Tm is calculated as trivalent, with its 4f electrons held in the core, so their moment and levels are left out. Its PAW file is pslibrary's, regenerated with an added f projector that was set by agreement with VASP.", "The gap in r²SCAN is usually too narrow, but the 4f levels that are left out, above all Pr's and Tb's, can really lie inside a wide gap, and make the real one narrower still."], "caution": "Some of these results are doubtful; see the notes after them.", "structure": {"cell": {"a": 12.738, "b": 4.569, "c": 12.42}, "sites": [["Tm", "4e", 0.1323, 0, 0], ["Tm", "8i", 0.1354, -0.0019, 0.3065], ["B", "4f", 0.3384, 0.5, 0], ["B", "4h", 0, 0.4567, 0.6263], ["B", "4h", 0, 0.4626, 0.8506], ["B", "8i", 0.2019, 0.4678, 0.1509], ["O", "4g", 0.25, 0.3402, 0.25], ["O", "4h", 0, 0.2417, 0.9301], ["O", "4h", 0, 0.2399, 0.3602], ["O", "4h", 0, 0.3034, 0.7386], ["O", "8i", 0.095, 0.3392, 0.1452], ["O", "8i", 0.0959, 0.3346, 0.5743], ["O", "8i", 0.2042, 0.2212, 0.8483], ["O", "8i", 0.2332, 0.3085, 0.4356]], "relaxed_in": "r²SCAN", "starting_structure": "a measured one from the Crystallography Open Database"}, "values": {"host_band_gap_eV": 7.17, "stable_charges": [0, -1], "further_charges_may_be_stable": true, "transition_levels": [{"charges": "0/-1", "above_valence_band_eV": 0.68, "below_conduction_band_eV": 6.49}]}, "ground_state": {"method": "r²SCAN", "program": "our DFT code", "energy_above_hull_meV_per_atom": 5, "magnetic_order_without_4f_moments": "none"}, "notes_on_the_results": {"notes": ["Charges from +1 to −1 were calculated, in a supercell of 160 atoms whose images lie 9.1 Å apart. There, at one mean-value k-point, away from Γ, VASP relaxed eight defect structures with PBEsol, and then, with r²SCAN, the best at each charge that the defect held. A relaxation stops, often at its first step in the second functional, once it is predicted to gain under 4 meV more in the first or 8 meV in the second, and that gain is counted. One that runs out of steps may have up to 50 meV left. The size correction (after Kumagai and Oba) uses a static permittivity of 9.5 to 9.9 by axis. Of two sites it is on the one that is lowest at a charge of −1, by 0.79 eV in PBEsol. Its other charges were started only there, and on another site its levels may differ.", "VASP then ran HSE06 on two of the defect's structures and on the perfect cell, with the atoms held. Those are the states that were stable in r²SCAN or might become so, and the hybrid hasn't tested any other charge. The valence-band top is the perfect cell's highest level, moved by r²SCAN's step from its k-point to the true top, and the gap of 7.2 eV is HSE06's by our DFT code. The 4f electrons of Tm are held in the core, so any band edge, level or trapping that they would bring is left out.", "As the Fermi level rises through the gap, the defect's charge goes from 0 to −1. (0/−1) lies 0.68 eV above the valence-band top and 6.49 eV below the conduction-band bottom. No positive state was found to be stable in the gap (but no starting structure put a second hole into the first one's distortion).", "Counting from the valence-band top, the study from r²SCAN's energies, in the same gap, has (0/−1) at 1.43 eV. That study's energy at a charge of 0 isn't plain r²SCAN's, whose self-interaction tends to spread a carrier. The trapped hole's energy is taken from its orbital, as calculated in the same structure without that carrier.", "At a charge of −1, it has 7 O at 2.03 to 2.53 Å, where Tm had 8 O at 2.15 to 2.59 Å. At a charge of 0, with one unpaired electron and 73% of the atoms' spin on one O, it has 7 O at 2.03 to 2.63 Å, where Tm had 8 O at 2.15 to 2.59 Å.", "With self-interaction taken out, the study in r²SCAN traps a hole 1.43 eV from the valence-band top, at a charge of 0. Methods can differ by half an eV or more on such a carrier, even on one structure.", "HSE06 often makes so wide a gap too narrow, by a few tenths of an eV or, in the widest, by over 2 eV, so levels may lie further from one edge or both than is given, and one just inside the true gap may be missed."]}, "run_times": {"this_property": ["Our DFT code, r²SCAN single point (80 atoms, 12 k-points): 53 s on 16 vCPUs (Intel Xeon).", "Our DFT code, HSE06 single point with band energies (80 atoms, 8 k-points, bands at 2 k-points): 10 min on 32 vCPUs (Intel Xeon).", "Our DFT code, r²SCAN single point with band energies (80 atoms, 32 k-points, bands at 4 k-points): 40 s on 16 vCPUs (Intel Xeon).", "Our DFT code, r²SCAN DFPT Γ-point phonons, permittivity and Born charges with their ground state (80 atoms, 12 k-points): 76 min on 16 vCPUs (Intel Xeon).", "pydefect, finite-size charge corrections, 19 runs: 2 to 12 s each on 4 vCPUs, summing to 78 s.", "Its runs, timed or not, include those on the perfect crystal, and the semilocal search for the defect's structures."]}}